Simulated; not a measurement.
{"series": "Ca through openings in monolayer 1H-MoTe₂", "what_changes": "the opening", "about": "These values are gathered from the members' own records, and the series may have further members that aren't given here. A pair of members is compared in the methods that have both. The methods disagree on it if two put it in opposite orders, each by more than any stated margin, and it's otherwise too close to tell if one is within that margin. Signs are counted likewise. A percentage is null where the mean size is within the margin. Agreement between methods doesn't show that they're right.", "quantities": [{"quantity": "the barrier for one neutral atom to pass through, from where it lands on the upper face (0 where it falls into the opening; a low one can hide a deep trap, as it leaves out the energy to get away), in eV", "methods_and_checks": ["Plane-wave PAW DFT in our DFT code, on a neutral, free-standing sheet. r²SCAN+rVV10 (in TaS₂ and NbS₂, rev-vdW-DF2) relaxed the minima and paths, which the learned potential PET-MAD-S 1.6 proposed, and the other functionals are single points at its structures. The barriers are unchecked, as we found no measured one for a metal's passage through a known opening. Against related measurements, mostly on supported sheets or bulk crystals, r²SCAN+rVV10 missed two of our marks. Taking a top under the free atom's energy plus 0.3 eV as passable, it gave 4 of 5 reported outcomes (3 of them inferred with DFT's help), but not the only one that was blocked, Au at bilayer silica. For K on graphene it gave a binding 46% (0.46 eV) stronger, and a height just over 7% lower, than those on graphite, against marks of 25% and 7%. It met our marks on 6 bond lengths in graphene's holes (1.2% off on average; 4 are EXAFS fits of N-doped carbon powders) and on adatoms' sites and magnetism (5 of 6 right, but not Co's site). The search can miss a lower path or minimum. A second one, with other random starts and twice the effort, moved 5 of 58 random cases' barriers by over 0.1 eV: one down by 0.4 eV (53%), and four up by 8 to 14%. Another learned potential led DFT to a barrier over 0.1 eV lower in 2 of 27 (by 4 to 5%), and to such a deeper minimum in 1 of 28 (by 7% of its binding). Cells about twice as large moved 10 barriers by 0.05 eV on average (1.5% of their mean, but 45% of the smallest), and their binding energies by up to 7%, though the cases that depend most on the k-mesh weren't among them. In 4 cases VASP, on the same structures, differed by up to 0.02 eV in the barrier (at most 8%) and up to 0.13 eV in the binding energy (29% of that one)."], "members": [{"member": "O in place of one Te of the upper face", "r²SCAN+rVV10": 3.51, "HSE06+rVV10": 3.36, "rev-vdW-DF2": 3.42, "RPBE": 3.32}, {"member": "no defect", "note": "In r²SCAN+rVV10 the cell's moment is 2 μB at the upper landing and 0 at the top, so the barrier assumes that the spin changes freely on the way.", "r²SCAN+rVV10": 1.9, "HSE06+rVV10": 1.65, "rev-vdW-DF2": 2.0, "RPBE": 2.07}, {"member": "one Mo vacancy", "note": "A trap lies on the path, out of which the atom has to climb about 2.6 eV in r²SCAN+rVV10, more than the barrier from above. In r²SCAN+rVV10 the opening holds the atom 3.8 eV more tightly than the perfect sheet does, so getting away costs more than passing.", "r²SCAN+rVV10": 0.69, "HSE06+rVV10": 0.46, "rev-vdW-DF2": 0.74, "RPBE": 0.76}, {"member": "one Te vacancy in the upper face", "note": "In r²SCAN+rVV10 the cell's moment is 2 μB at the upper landing and 0 at the top, so the barrier assumes that the spin changes freely on the way.", "r²SCAN+rVV10": 3.98, "HSE06+rVV10": 3.78, "rev-vdW-DF2": 3.82, "RPBE": 3.94}, {"member": "two Te vacancies, one in each face and as close as they can be", "note": "In r²SCAN+rVV10 the cell's moment is 0 μB at the upper landing and 2 at the top, so the barrier assumes that the spin changes freely on the way. In r²SCAN+rVV10 the opening holds the atom 2.0 eV more tightly than the perfect sheet does, so getting away costs more than passing.", "r²SCAN+rVV10": 1.03, "HSE06+rVV10": 0.79, "rev-vdW-DF2": 1.25, "RPBE": 1.19}], "agreement": {"margin": 0.1, "all methods": {"on_each_member's_sign": {"agree": 5, "disagree": 0}, "on_each_pair's_order": {"agree": 10, "disagree": 0}}, "HSE06+rVV10 against r²SCAN+rVV10": {"on_each_member's_sign": {"agree": 5, "disagree": 0}, "on_each_pair's_order": {"agree": 10, "disagree": 0}, "mean_difference": -0.214, "mean_absolute_difference_as_percent_of_the_mean_size": 9.6, "mean_absolute_difference_in_changes_between_members_as_percent_of_their_mean_size": 2.6}, "rev-vdW-DF2 against r²SCAN+rVV10": {"on_each_member's_sign": {"agree": 5, "disagree": 0}, "on_each_pair's_order": {"agree": 10, "disagree": 0}, "mean_difference": 0.024, "mean_absolute_difference_as_percent_of_the_mean_size": 5.6, "mean_absolute_difference_in_changes_between_members_as_percent_of_their_mean_size": 10.5}, "RPBE against r²SCAN+rVV10": {"on_each_member's_sign": {"agree": 5, "disagree": 0}, "on_each_pair's_order": {"agree": 10, "disagree": 0}, "mean_difference": 0.034, "mean_absolute_difference_as_percent_of_the_mean_size": 5.7, "mean_absolute_difference_in_changes_between_members_as_percent_of_their_mean_size": 10.2}}}, {"quantity": "the atom's binding energy in the deepest minimum that was found at the opening with the sheet's atoms in their places, from the free atom (positive where it binds), in eV", "methods_and_checks": ["Plane-wave PAW DFT in our DFT code, on a neutral, free-standing sheet. r²SCAN+rVV10 (in TaS₂ and NbS₂, rev-vdW-DF2) relaxed the minima and paths, which the learned potential PET-MAD-S 1.6 proposed, and the other functionals are single points at its structures. The barriers are unchecked, as we found no measured one for a metal's passage through a known opening. Against related measurements, mostly on supported sheets or bulk crystals, r²SCAN+rVV10 missed two of our marks. Taking a top under the free atom's energy plus 0.3 eV as passable, it gave 4 of 5 reported outcomes (3 of them inferred with DFT's help), but not the only one that was blocked, Au at bilayer silica. For K on graphene it gave a binding 46% (0.46 eV) stronger, and a height just over 7% lower, than those on graphite, against marks of 25% and 7%. It met our marks on 6 bond lengths in graphene's holes (1.2% off on average; 4 are EXAFS fits of N-doped carbon powders) and on adatoms' sites and magnetism (5 of 6 right, but not Co's site). The search can miss a lower path or minimum. A second one, with other random starts and twice the effort, moved 5 of 58 random cases' barriers by over 0.1 eV: one down by 0.4 eV (53%), and four up by 8 to 14%. Another learned potential led DFT to a barrier over 0.1 eV lower in 2 of 27 (by 4 to 5%), and to such a deeper minimum in 1 of 28 (by 7% of its binding). Cells about twice as large moved 10 barriers by 0.05 eV on average (1.5% of their mean, but 45% of the smallest), and their binding energies by up to 7%, though the cases that depend most on the k-mesh weren't among them. In 4 cases VASP, on the same structures, differed by up to 0.02 eV in the barrier (at most 8%) and up to 0.13 eV in the binding energy (29% of that one)."], "members": [{"member": "O in place of one Te of the upper face", "r²SCAN+rVV10": 3.06, "HSE06+rVV10": 3.19, "rev-vdW-DF2": 2.39, "RPBE": 1.73}, {"member": "no defect", "r²SCAN+rVV10": 1.39, "HSE06+rVV10": 1.39, "rev-vdW-DF2": 0.95, "RPBE": 0.46}, {"member": "one Mo vacancy", "r²SCAN+rVV10": 5.16, "HSE06+rVV10": 5.05, "rev-vdW-DF2": 4.61, "RPBE": 4.04}, {"member": "one Te vacancy in the upper face", "r²SCAN+rVV10": 4.05, "HSE06+rVV10": 4.14, "rev-vdW-DF2": 3.36, "RPBE": 2.87}, {"member": "two Te vacancies, one in each face and as close as they can be", "r²SCAN+rVV10": 3.43, "HSE06+rVV10": 3.43, "rev-vdW-DF2": 2.97, "RPBE": 2.43}], "agreement": {"margin": 0.1, "all methods": {"on_each_member's_sign": {"agree": 5, "disagree": 0}, "on_each_pair's_order": {"agree": 10, "disagree": 0}}, "HSE06+rVV10 against r²SCAN+rVV10": {"on_each_member's_sign": {"agree": 5, "disagree": 0}, "on_each_pair's_order": {"agree": 10, "disagree": 0}, "mean_difference": 0.022, "mean_absolute_difference_as_percent_of_the_mean_size": 1.9, "mean_absolute_difference_in_changes_between_members_as_percent_of_their_mean_size": 6.7}, "rev-vdW-DF2 against r²SCAN+rVV10": {"on_each_member's_sign": {"agree": 5, "disagree": 0}, "on_each_pair's_order": {"agree": 10, "disagree": 0}, "mean_difference": -0.562, "mean_absolute_difference_as_percent_of_the_mean_size": 16.4, "mean_absolute_difference_in_changes_between_members_as_percent_of_their_mean_size": 8.3}, "RPBE against r²SCAN+rVV10": {"on_each_member's_sign": {"agree": 5, "disagree": 0}, "on_each_pair's_order": {"agree": 10, "disagree": 0}, "mean_difference": -1.11, "mean_absolute_difference_as_percent_of_the_mean_size": 32.5, "mean_absolute_difference_in_changes_between_members_as_percent_of_their_mean_size": 11.5}}}]}